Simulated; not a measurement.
{"formula": "NaVO2F2", "space_group": "P2_1", "property": "second-order optical susceptibility", "method": {"name": "r²SCAN perturbation theory to third order, for the electrons at low frequency with the ions held", "program": "The DFT code, with our own scripts for the figures over directions", "known_error": "In our tests on 17 crystals with gaps over 1.5 eV in r²SCAN, a main entry was typically 15% from the one measured with infrared light and at worst 3 times it, in NaNO₂, and small entries were far rougher."}, "notes": ["The response has local fields but no excitons, and keeps r²SCAN's own gap, which is about 2.7 eV on its k-mesh, though a mesh can miss the band edges.", "d is half of χ⁽²⁾, in Voigt's notation with x along a, y along b and z normal to both. Symmetry, and Kleinman's at low frequency, gives the entries that aren't listed, and all change sign in the inverted crystal.", "A powder's d is Kurtz and Perry's root mean square over orientations, which ignores phase matching. The largest d is a size, without its sign.", "The remaining notes are on the crystal's structure and ground state.", "In a chromate or an alkali metal's vanadate, the gap in r²SCAN can be too wide, as four were by 15 to 23% in our tests."], "structure": {"cell": {"a": 6.38, "b": 3.532, "c": 7.151, "beta": 109.55}, "sites": [["Na", "2a", 0.1294, 0, 0.2143], ["V", "2a", 0.3638, 0.0394, 0.7854], ["O", "2a", 0.2162, 0.0427, 0.5582], ["O", "2a", 0.4065, 0.5116, 0.8598], ["F", "2a", 0.1237, 0.9988, 0.8873], ["F", "2a", 0.3587, 0.4985, 0.2423]], "relaxed_in": "r²SCAN", "starting_structure": "a measured one from the Crystallography Open Database"}, "values": {"powder_d_pm_per_V": 15.8, "largest_d_with_pump_and_harmonic_polarised_alike_pm_per_V": 37.1, "light_polarised_for_that_d": "along b", "d_pm_per_V": {"d22": -37.1, "d23": 0.97, "d16": -0.91, "d14": 0.36}, "refractive_indices_for_light_polarised": {"at θ = 73° from z and φ = 180° from x": 1.559, "at θ = 17° from z and φ = 0° from x": 1.671, "along b": 2.083}, "miller_ratio_pm_per_V": 1.508}, "ground_state": {"method": "r²SCAN", "program": "dft", "energy_above_hull_meV_per_atom": 0, "magnetic_order": "none"}, "notes_on_the_results": {"notes": ["Miller's ratio is the powder's d over the cube of the mean linear susceptibility. The run bounds its own numerical error at 0.02 pm/V in an entry of d."]}, "run_times": {"this_property": ["r²SCAN DFPT Raman tensors and χ⁽²⁾ with their ground state (12 atoms, 45 k-points, 72-point k-mesh for the density and further k-points of its own for the field's response): 29 s on 16 vCPUs (AMD EPYC)."]}}